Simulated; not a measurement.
{"formula": "CoNb2O6", "space_group": "C2/m", "property": "electric field gradients and quadrupole couplings", "method": {"name": "r²SCAN+U (U = 2.3 eV on Co)", "program": "dft", "known_error": "In our tests on 74 crystals, none a known magnet or with a U, 83 quadrupole couplings lay typically 10% from the measured ones, but small ones can be far off, and in four salts with nearly degenerate d orbitals Fe's Mössbauer splittings were mostly 1.6 to 3 times too large."}, "notes": ["The gradients are for atoms at rest. Vzz is the tensor's principal value of largest size. A coupling is the size of eQVzz/h, for the isotope's tabulated quadrupole moment Q (Stone, IAEA, INDC(NDS)-0833, 2021). A site's number counts its element's sites in the structure's order.", "The gradients are those of the magnetic state, whose order, uneven filling of the orbitals or slight distortion can give a site a gradient or an asymmetry that the structure's symmetry forbids. Where it makes a site's atoms differ, the largest is given. An NQR line leaves out the hyperfine field of that order, which would split it.", "The remaining notes are on the crystal's structure and ground state.", "In our tests on oxides, the gap in r²SCAN with a U missed measured ones by 0.5 eV on average, and was about as often too wide as too narrow.", "r²SCAN+U can choose the wrong magnetic order, or give one to a crystal that really has none."], "caution": "Some of these results are doubtful; see the notes after them.", "structure": {"cell": {"a": 9.842, "b": 3.75, "c": 6.615, "beta": 115.06}, "sites": [["Co", "2a", 0, 0, 0], ["Nb", "4i", 0.1838, 0, 0.6492], ["O", "4i", 0.0166, 0, 0.71], ["O", "4i", 0.3034, 0, 0.4316], ["O", "4i", 0.3492, 0, 0.9092]], "relaxed_in": "r²SCAN+U (U = 2.3 eV on Co)", "starting_structure": "a calculated one from the Alexandria database"}, "values": {"sites": {"Co": {"Vzz_1e21_V_per_m2": 9.5, "asymmetry": 0.06, "isotope": "59Co", "quadrupole_coupling_size_MHz": 96.5, "highest_NQR_line_MHz": 20.7}, "Nb": {"Vzz_1e21_V_per_m2": 7.4, "asymmetry": 0.57, "Vzz_axis": "at 44° to its shortest bond (to O)", "isotope": "93Nb", "quadrupole_coupling_size_MHz": 57.2, "highest_NQR_line_MHz": 9.28}, "O1": {"Vzz_1e21_V_per_m2": 2.12, "asymmetry": 0.05, "isotope": "17O", "quadrupole_coupling_size_MHz": 1.31, "highest_NQR_line_MHz": 0.394}, "O2": {"Vzz_1e21_V_per_m2": -3.53, "asymmetry": 0.88, "isotope": "17O", "quadrupole_coupling_size_MHz": 2.19, "highest_NQR_line_MHz": 0.59}, "O3": {"Vzz_1e21_V_per_m2": 3.45, "asymmetry": 0.65, "isotope": "17O", "quadrupole_coupling_size_MHz": 2.14, "highest_NQR_line_MHz": 0.599}}}, "ground_state": {"method": "r²SCAN+U", "program": "dft", "energy_above_hull_meV_per_atom": 63, "magnetic_order": "antiferromagnetic"}, "notes_on_the_results": {"notes": ["By Löwdin's projections, Nb's d orbitals hold 3.07 electrons, and dxy + dx²−y² − (dxz + dyz)/2 − dz² is +0.04, with z along the axis of Vzz. These counts move charge from anions to cations, so they compare only between sites with like neighbours, and to about 0.03 electron. A positive imbalance makes Vzz more positive, but uneven p orbitals, which aren't counted, often outweigh it.", "Where the asymmetry is near 1, Vzz's sign and axis say little.", "The remaining notes are on the crystal's structure and ground state.", "The crystal lies 63 meV per atom above another structure of this formula, a measured one (COD 8103680) in space group Pbcn.", "The electrons with a U may settle in several states, and this is the lowest that a search found in this cell."]}, "run_times": {"this_property": ["r²SCAN+U single point with electric field gradients (18 atoms, 200 k-points, spin-polarised): 13 s on 16 vCPUs (Intel Xeon).", "r²SCAN+U single point (18 atoms, 200 k-points, spin-polarised): 27 s on 16 vCPUs (Intel Xeon).", "Together these used 11 vCPU-minutes."]}}